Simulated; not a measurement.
{"formula": "Zn8As5P", "space_group": "F-43m", "property": "optical response and colour of a metal", "method": {"name": "r²SCAN", "program": "dft", "known_error": "In our tests on 21 metals, its reflectance near 633 nm missed the measured one by 4 percentage points in the median, but by 19 to 28 in copper, TiN and AuAl₂, and in an earlier test by 38 in VN."}, "notes": ["The spectrum is that of independent particles, without local fields or spin–orbit coupling. The free electrons' damping isn't calculated, but taken as 0.1 eV. The transitions between bands are smeared by 0.1 eV, and their lifetimes, which would smooth peaks and dips, are left out.", "A reflectance is a flat surface's at normal incidence, and the colour is that of its mirror reflection in daylight. They and ε are means over polarisations. The film is free-standing and has that mean ε, and the sunlight is AM1.5G. The sphere is far smaller than the wavelength, and a value for a range is a mean over photon energy. The dip is the lowest clear local minimum from 390 to 750 nm, and its place is only rough.", "The lowest plasmon is taken as the first energy at which ε₁ rises through zero with an ε₂ under 2, or under 5 if that zero is sharp. The strongest peak of energy loss can lie far higher. Over 8 eV ε₁ often grazes zero, so the plasmon can be many eV wide, and another zero could have counted. Its energy hasn't been tested against measurement."], "structure": {"cell": {"a": 10.421}, "sites": [["Zn", "16e", 0.3785, 0.3785, 0.3785], ["Zn", "16e", 0.867, 0.867, 0.867], ["As", "4a", 0, 0, 0], ["As", "16e", 0.6235, 0.6235, 0.6235], ["P", "4c", 0.25, 0.25, 0.25]], "relaxed_in": "r²SCAN", "starting_structure": "a calculated one from the Alexandria database"}, "values": {"unscreened_plasma_energy_of_free_electrons_eV": 3.05, "lowest_plasmon_eV": 15.62, "interband_onset_eV": null, "reflectance_percent": {"450 nm": 38, "550 nm": 32, "633 nm": 27, "650 nm": 28}, "permittivity_at_633_nm": {"ε1": 5.8, "ε2": 5.9}, "dip_in_reflectance": {"wavelength_nm": 620, "reflectance_percent": 27}, "interband_ε2": {"0.5 eV": 0.53, "0.75 eV": 7.1, "1 eV": 22, "1.25 eV": 20, "1.5 eV": 8.6, "2 eV": 5.4, "3 eV": 13, "5 eV": 10}, "colour_CIELAB": {"L*": 63, "a*": -4, "b*": -9, "C*": 9}, "sunlight_absorbed_by_an_opaque_piece_percent": 60, "daylight_through_a_10_nm_film_percent": 48, "absorption_of_a_small_sphere_in_water_um2_per_um3": {"400 to 700 nm": 9.2, "700 to 1350 nm": 8.7}, "mean_interband_ε2_from_800_to_2500_nm": 13}, "ground_state": {"method": "r²SCAN", "program": "dft", "energy_above_hull_meV_per_atom": 91, "magnetic_order": "none"}, "notes_on_the_results": {"notes": ["The mean ε₁ first rises through zero at 0.63 eV, but with an ε₂ of 5.8 that is too damped to count as a plasmon. The lowest zero that is sharp, or has little loss, is the plasmon at 15.62 eV.", "Up to 8 eV, the mean ε₂ of the transitions between bands has local peaks of 25 at 1.1 eV and 21 at 4.3 eV. It is already over 1 at 0.3 eV, the lowest energy that is looked at, so no onset is given. A clear window, in which it stays under 1 just above the plasmon, is looked for only where the plasmon lies under 5 eV.", "Between 0.5 and 5 eV, a small sphere of it in water absorbs with its most prominent peak at 0.60 eV, where its cross-section for each volume is 12 μm² per μm³ and ε is −3.5 + 5.6i. By 5 eV that cross-section has risen further, to 48. The sphere's plasmon needs ε₁ near −3.5 and a small ε₂."]}, "run_times": {"this_property": ["r²SCAN single point with independent-particle optics (14 atoms, 6×6×6 k-mesh, 170 bands, k·p interpolation between the k-points): 85 s on 4 vCPUs (Intel Xeon)."]}}